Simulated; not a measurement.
{"formula": "SrInGaF6", "space_group": "P312", "property": "refractive index and optical absorption", "method": {"name": "r²SCAN by independent particles, moved to HSE06's gap, without excitons, local fields, phonons or spin–orbit coupling", "program": "dft", "known_error": "In our tests on 54 crystals with direct gaps over 1.2 eV, it missed the refractive index measured below the gap by 3% on average, while Abbe numbers were about a quarter too high, and absorption near the edge was often only half the measured."}, "notes": ["The onsets rest on HSE06's gap, which is too narrow in such halides, and leave out excitons, which lower a real edge and so take back part of that error. In our tests on five, that gap lay from 1.5 eV under the measured edge of absorption to 0.3 above it.", "The remaining notes are on the crystal's structure and ground state.", "The gap of a halide in r²SCAN is typically 25 to 35% too narrow, by our tests."], "values": {"refractive_index_at_long_wavelengths": 1.57, "electronic_permittivity": 2.47, "refractive_index_at_589_nm": 1.6, "refractive_index_at_589_nm_by_polarisation": {"across c": 1.61, "along c": 1.59}, "birefringence_at_long_wavelengths": 0.016, "birefringence_at_589_nm": 0.017, "abbe_number": 25, "onset_of_direct_absorption_at_1_per_μm_eV": 4.98, "onset_above_band_gap_eV": 0.19, "onset_of_direct_absorption_at_10_per_μm_eV": 5.07, "direct_absorption_at_589_nm_per_μm": 0, "efficiency_of_an_ideal_solar_cell_0.5_μm_thick_by_direct_absorption_percent": 0.0}, "structure": {"cell": {"a": 5.924, "c": 5.395}, "sites": [["Sr", "1a", 0, 0, 0], ["In", "1d", "1/3", "2/3", 0.5], ["Ga", "1e", "2/3", "1/3", 0], ["F", "6l", 0.3961, 0.0721, 0.8014]], "relaxed_in": "r²SCAN", "starting_structure": "a calculated one from the Alexandria database"}, "ground_state": {"method": "r²SCAN", "program": "dft", "energy_above_hull_meV_per_atom": 114, "magnetic_order": "none"}, "notes_on_the_results": {"notes": ["Every transition is moved up by 0.73 eV, which makes the least direct gap 4.97 eV, as in HSE06. The band gap in HSE06 is 4.79 eV, and without phonons nothing is absorbed between the two.", "The transition across r²SCAN's least direct gap, at A, is allowed: its Kane energy 2|p|²/m is 2.73 eV, as a mean over polarisations (0.00 across c and 8.2 along c).", "The polarisations' onsets lie close together: their spread, from where one reaches 1 per μm to where all do, is 0.06 eV.", "Up to 12 eV, the mean ε₂, smoothed by 0.1 eV, has peaks of 3.1 at 5.6 eV, 2.7 at 6.4 eV, 1.4 at 9.3 eV and 1.0 at 11.4 eV."]}, "run_times": {"this_property": ["HSE06 single point with band energies (9 atoms, 4×4×4 k-mesh, bands at 2 k-points): 24 s on 16 vCPUs (AMD EPYC).", "r²SCAN single point with independent-particle optics (9 atoms, 150 k-points, 77 bands, k·p interpolation between the k-points): 33 s on 4 vCPUs (AMD EPYC).", "r²SCAN single point with independent-particle optics (9 atoms, 150 k-points, 1 k-point for the optics, 24 empty bands): 13 s on 4 vCPUs (AMD EPYC).", "Together these used 9.5 vCPU-minutes."]}}